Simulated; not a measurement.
{"material": "amorphous SiO₂/largely crystalline HfO₂ with an oxide layer of 75% Y and 25% Ga", "family": "dipole layers between amorphous silica and largely crystalline hafnia", "design": {"dopant": "Ga", "codopant": "Y", "share": 75}, "added_cations_1e14_per_cm2": {"Ga": 1.81, "Y": 5.44}, "method": "Learned potentials made this structure. NEP89 quenched the two films, and PET-MAD relaxed them, and then, with every mass set to 25 u, melted the middle of the stack at 5000 K, held it at 3200 K for 4.5 ps, cooled it to 1400 K in 9 ps and then to 100 K, and relaxed it. r²SCAN at 500 eV (PAW, Γ point, dipole correction) then relaxed it for up to 12 steps, towards 0.12 eV/Å. Atoms tagged 0 stayed where the potentials put them, and those tagged 2 moved as one body. The undoped stacks' and crystalline oxides' values were calculated beforehand in the DFT code, with the same PAW files. A threshold shift is the vacuum step of a blank, which is the same stack with a layer of HfO₂, less this stack's.", "check_against_measurements": "This method missed its check: for six elements, differences between mean shifts were 0.32 V off, where 0.25 was allowed and predicting no change gives 0.44. That supports a large change's direction, and not its size. The other quantities are unchecked. No measured shift was compared for Ga. Measured with Y alone, in other stacks: −0.14 V for 0.1 nm of its oxide, and −0.22 V for 0.7 nm (Zheng et al., IEEE Transactions on Electron Devices, 2022).", "limits": "There is no silicon channel, gate metal or fixed charge, and the layer was put at the interface by hand. The potentials have no explicit long-range electrostatics. PET-MAD's energies favour large dipoles more than r²SCAN's do, so it probably exaggerates differences between layers. The slab's free faces can set its gap. The melt's height is fixed by an assumed volume for each oxide, which the added thickness mostly repeats.", "note": "This is one small glass. Its step scatters from glass to glass by 0.6 to 1.2 V, depending on the layer, so only the mean of many is a prediction. A state's shares are as the DFT code divides it among the atoms, and another division would give other shares.", "zero_of_the_shifts": "The blank only adds HfO₂ to HfO₂, which should shift nothing, yet its vacuum step lies 0.26 ± 0.05 V from that of the stack with no layer, for an unknown cause. So the zero of these shifts is unsure by about that much, and those from the blank were mostly more negative than the measured ones. This layer's mean shift is negative from the blank and positive from the stack with no layer, so the calculation doesn't show which way it moves a threshold.", "threshold_shift_of_all_cells_V": {"mean": -0.229, "standard_error": 0.067, "cells": 128, "mean_from_the_stack_with_no_layer": 0.036}, "r2SCAN": {"vacuum_step_hafnia_less_silica_eV": -1.984, "slab_gap_eV": 3.595, "highest_filled_state_shares": {"Si": 0.0, "O": 0.94, "Hf": 0.02, "Y": 0.02, "Ga": 0.02}, "lowest_empty_state_shares": {"Si": 0.01, "O": 0.47, "Hf": 0.38, "Y": 0.06, "Ga": 0.08}, "threshold_shift_V": 0.291, "largest_force_left_eV_per_angstrom": 0.038, "dopants": {"Ga": {"effective_coordination_number": 4.24, "oxygen_bond_angstrom": 1.909, "share_of_its_oxygens_on_Si": 0.33, "share_of_its_oxygens_on_Hf": 0.78}, "Y": {"effective_coordination_number": 4.73, "oxygen_bond_angstrom": 2.226, "share_of_its_oxygens_on_Si": 0.38, "share_of_its_oxygens_on_Hf": 0.54}}, "Si_O_Si_bridges": 43, "oxygens_on_one_Si": 10, "O_O_bonds": 0}, "structure_from_the_learned_potentials": {"cell_angstrom": [10.5, 10.5, 29.0], "elements": "Si O O O O O Si O O O O O Si Si O Si O O O Si O O O Si O Si Si Si O O Si Si O Si Si Si O O O Si Si O Si O O Si O O O O O Si O Si O O O O Si O Si O Si O O O O O O O O O O O O O O O Hf Hf O O O O O Hf Hf Hf Hf O O O O O O O Hf O Hf Hf O Hf O Hf Hf O O O O O Hf O O O O O O Hf O O O Hf O O Hf Hf O Hf O O Hf O Hf Hf O Hf O O O O O O Hf Hf O Y O O Y O Y Ga Y O O O O Y Y O Ga O O O", "tags": "11011111001111111000010010000111011000100000100000101010101000101110011111122212122121211121221121222221222111211212211212111112221221221112221111111111111111111111", "positions_angstrom": [[0.137, 2.605, 11.49], [9.001, 8.279, 10.654], [5.498, 1.942, 7.864], [5.221, 10.26, 11.046], [7.258, 3.716, 13.831], [3.659, 8.152, 9.929], [3.358, 6.545, 9.66], [5.373, 7.787, 11.867], [8.62, 5.064, 6.764], [3.021, 6.167, 8.07], [1.601, 2.067, 12.076], [5.364, 5.363, 12.802], [5.056, 8.726, 10.593], [5.815, 4.466, 14.06], [4.781, 5.852, 10.22], [5.493, 0.632, 12.41], [5.896, 5.314, 15.502], [2.45, 4.68, 5.861], [6.457, 4.384, 8.093], [3.416, 8.642, 6.325], [3.221, 0.674, 7.504], [8.496, 5.967, 9.17], [1.993, 8.897, 7.121], [6.089, 3.212, 7.042], [10.165, 6.295, 11.488], [8.752, 9.887, 7.386], [2.376, 6.126, 6.556], [6.188, 8.374, 7.876], [5.011, 3.895, 6.038], [3.476, 1.641, 9.953], [1.024, 5.379, 11.622], [2.764, 1.064, 11.318], [9.232, 0.253, 6.087], [8.7, 6.715, 10.611], [1.864, 6.154, 14.457], [0.744, 7.982, 7.648], [3.233, 3.182, 7.857], [9.786, 8.64, 7.559], [1.004, 7.74, 9.204], [7.53, 5.58, 7.88], [8.826, 3.444, 6.666], [0.48, 1.343, 7.704], [0.002, 1.269, 6.145], [3.533, 9.895, 5.295], [2.236, 6.11, 10.818], [3.462, 3.5, 6.258], [7.404, 2.807, 6.194], [4.726, 8.61, 7.258], [8.807, 0.345, 8.706], [3.287, 2.171, 5.351], [6.733, 1.688, 12.281], [3.953, 1.818, 8.406], [9.322, 2.746, 12.402], [2.821, 0.724, 5.898], [0.604, 4.022, 10.897], [9.991, 2.781, 5.738], [4.628, 3.379, 14.25], [9.069, 2.975, 8.208], [5.749, 6.243, 11.523], [6.768, 6.92, 7.458], [9.789, 1.638, 8.765], [0.836, 6.633, 6.718], [7.941, 2.317, 13.26], [7.237, 9.408, 7.212], [2.066, 10.147, 11.274], [10.336, 1.635, 10.258], [3.154, 5.762, 15.423], [3.229, 7.18, 5.644], [1.272, 0.677, 5.384], [7.365, 6.152, 11.383], [5.739, 10.217, 13.679], [6.19, 8.506, 9.466], [1.058, 3.835, 18.441], [6.272, 5.291, 19.756], [0.578, 0.732, 17.641], [9.976, 5.262, 23.656], [1.919, 5.267, 23.695], [7.487, 3.519, 21.887], [5.814, 10.221, 15.669], [0.771, 0.012, 23.276], [8.632, 0.063, 17.967], [10.014, 3.511, 21.698], [1.92, 8.761, 23.695], [9.147, 7.224, 17.698], [4.721, 5.273, 23.637], [10.113, 0.13, 19.424], [3.352, 8.766, 22.161], [2.108, 1.901, 18.299], [2.24, 5.07, 17.329], [3.604, 8.604, 20.022], [4.722, 1.773, 23.639], [4.526, 8.533, 15.757], [10.013, 7.013, 21.699], [4.762, 7.018, 21.678], [3.527, 1.835, 19.961], [0.828, 1.752, 19.888], [8.604, 5.269, 22.183], [9.88, 8.708, 14.996], [8.604, 1.769, 22.183], [0.772, 7.014, 23.278], [7.489, 7.021, 21.888], [6.012, 0.021, 23.27], [4.721, 8.77, 23.635], [2.386, 8.453, 18.365], [0.773, 3.513, 23.278], [2.233, 0.013, 21.877], [4.761, 3.516, 21.682], [7.36, 9.106, 16.147], [5.949, 10.338, 17.91], [1.256, 6.556, 18.525], [6.014, 3.52, 23.27], [8.766, 1.706, 20.024], [6.587, 1.575, 16.273], [7.161, 5.271, 23.7], [6.015, 1.71, 19.687], [2.236, 3.516, 21.88], [9.976, 8.769, 23.655], [7.407, 8.8, 18.123], [6.196, 3.534, 17.921], [1.923, 1.762, 23.695], [9.165, 5.311, 19.864], [6.014, 7.021, 23.267], [3.71, 5.288, 20.114], [6.269, 7.018, 17.707], [5.031, 6.888, 19.574], [10.003, 3.365, 19.579], [0.811, 8.922, 19.5], [3.353, 1.766, 22.163], [7.164, 1.772, 23.705], [7.486, 0.022, 21.889], [4.953, 3.618, 19.629], [7.161, 8.772, 23.701], [3.352, 5.268, 22.163], [4.77, 10.478, 19.549], [2.233, 7.016, 21.876], [8.604, 8.772, 22.181], [8.813, 8.746, 19.916], [1.489, 5.098, 13.194], [0.734, 5.933, 15.702], [4.76, 0.019, 21.682], [9.981, 1.763, 23.651], [10.012, 0.009, 21.696], [10.13, 7.163, 19.56], [7.338, 1.745, 18.173], [1.518, 8.516, 16.589], [4.812, 2.854, 16.313], [1.95, 7.592, 13.75], [3.136, 10.441, 18.251], [9.77, 0.185, 15.666], [3.713, 6.73, 17.832], [0.63, 8.483, 11.086], [10.378, 7.541, 16.215], [7.606, 5.218, 18.002], [1.226, 0.566, 14.63], [3.927, 1.28, 12.499], [3.938, 0.863, 15.529], [8.759, 3.276, 17.99], [2.533, 2.217, 14.303], [2.566, 9.392, 14.917], [2.248, 3.128, 16.252], [4.896, 6.799, 16.24], [6.075, 8.684, 19.721], [8.488, 1.299, 14.342], [3.653, 3.673, 18.07]]}, "structure_after_r2SCAN": {"cell_angstrom": [10.5, 10.5, 29.0], "elements": "Si O O O O O Si O O O O O Si Si O Si O O O Si O O O Si O Si Si Si O O Si Si O Si Si Si O O O Si Si O Si O O Si O O O O O Si O Si O O O O Si O Si O Si O O O O O O O O O O O O O O O Hf Hf O O O O O Hf Hf Hf Hf O O O O O O O Hf O Hf Hf O Hf O Hf Hf O O O O O Hf O O O O O O Hf O O O Hf O O Hf Hf O Hf O O Hf O Hf Hf O Hf O O O O O O Hf Hf O Y O O Y O Y Ga Y O O O O Y Y O Ga O O O", "tags": "11011111001111111000010010000111011000100000100000101010101000101110011111122212122121211121221121222221222111211212211212111112221221221112221111111111111111111111", "positions_angstrom": [[0.065, 2.629, 11.409], [8.973, 8.269, 10.662], [5.498, 1.942, 7.864], [5.143, 10.291, 10.917], [7.157, 3.697, 13.737], [3.619, 8.155, 9.907], [3.339, 6.549, 9.64], [5.325, 7.817, 11.844], [8.62, 5.064, 6.764], [3.021, 6.167, 8.07], [1.535, 2.098, 11.983], [5.283, 5.39, 12.766], [5.015, 8.732, 10.549], [5.695, 4.406, 13.96], [4.765, 5.872, 10.193], [5.42, 0.667, 12.273], [5.758, 5.206, 15.428], [2.45, 4.68, 5.861], [6.457, 4.384, 8.093], [3.416, 8.642, 6.325], [3.221, 0.674, 7.504], [8.475, 5.952, 9.175], [1.993, 8.897, 7.121], [6.089, 3.212, 7.042], [10.111, 6.243, 11.426], [8.752, 9.887, 7.386], [2.376, 6.126, 6.556], [6.188, 8.374, 7.876], [5.011, 3.895, 6.038], [3.417, 1.65, 9.924], [0.963, 5.329, 11.478], [2.694, 1.062, 11.259], [9.232, 0.253, 6.087], [8.656, 6.711, 10.604], [1.71, 6.056, 14.266], [0.744, 7.982, 7.648], [3.233, 3.182, 7.857], [9.786, 8.64, 7.559], [0.991, 7.748, 9.21], [7.53, 5.58, 7.88], [8.826, 3.444, 6.666], [0.48, 1.343, 7.704], [0.002, 1.269, 6.145], [3.533, 9.895, 5.295], [2.212, 6.055, 10.752], [3.462, 3.5, 6.258], [7.404, 2.807, 6.194], [4.726, 8.61, 7.258], [8.807, 0.345, 8.706], [3.287, 2.171, 5.351], [6.644, 1.735, 12.122], [3.953, 1.818, 8.406], [9.24, 2.822, 12.297], [2.821, 0.724, 5.898], [0.533, 3.996, 10.707], [9.991, 2.781, 5.738], [4.509, 3.316, 14.093], [9.069, 2.975, 8.208], [5.708, 6.272, 11.5], [6.768, 6.92, 7.458], [9.789, 1.638, 8.765], [0.836, 6.633, 6.718], [7.852, 2.333, 13.115], [7.237, 9.408, 7.212], [2.011, 10.138, 11.291], [10.295, 1.565, 10.263], [3.001, 5.676, 15.222], [3.229, 7.18, 5.644], [1.272, 0.677, 5.384], [7.319, 6.17, 11.383], [5.692, 10.214, 13.503], [6.181, 8.481, 9.466], [0.819, 3.68, 18.268], [5.974, 5.12, 19.484], [0.32, 0.566, 17.414], [9.661, 5.068, 23.395], [1.604, 5.074, 23.435], [7.172, 3.325, 21.627], [5.6, 10.047, 15.461], [0.456, -0.182, 23.015], [8.383, -0.122, 17.73], [9.698, 3.317, 21.438], [1.605, 8.567, 23.435], [8.89, 7.064, 17.42], [4.405, 5.08, 23.376], [9.84, -0.046, 19.186], [3.036, 8.572, 21.9], [1.827, 1.738, 18.094], [1.988, 4.904, 17.135], [3.296, 8.421, 19.774], [4.407, 1.579, 23.378], [4.283, 8.397, 15.508], [9.698, 6.819, 21.439], [4.447, 6.824, 21.418], [3.227, 1.65, 19.718], [0.536, 1.573, 19.66], [8.289, 5.075, 21.923], [9.635, 8.564, 14.697], [8.288, 1.575, 21.922], [0.456, 6.82, 23.017], [7.174, 6.827, 21.627], [5.697, -0.172, 23.01], [4.406, 8.577, 23.374], [2.078, 8.285, 18.13], [0.457, 3.319, 23.017], [1.918, -0.18, 21.617], [4.446, 3.323, 21.422], [7.134, 8.93, 15.925], [5.7, 10.164, 17.68], [0.97, 6.392, 18.287], [5.698, 3.326, 23.01], [8.469, 1.531, 19.766], [6.391, 1.393, 16.043], [6.846, 5.077, 23.439], [5.717, 1.517, 19.444], [1.92, 3.323, 21.62], [9.661, 8.576, 23.394], [7.137, 8.625, 17.905], [5.956, 3.331, 17.713], [1.607, 1.569, 23.434], [8.864, 5.129, 19.591], [5.698, 6.827, 23.007], [3.399, 5.101, 19.837], [5.986, 6.886, 17.502], [4.739, 6.724, 19.334], [9.714, 3.203, 19.318], [0.5, 8.741, 19.256], [3.037, 1.572, 21.903], [6.848, 1.579, 23.445], [7.17, -0.171, 21.628], [4.682, 3.443, 19.385], [6.845, 8.578, 23.44], [3.036, 5.074, 21.902], [4.486, 10.289, 19.296], [1.917, 6.822, 21.615], [8.288, 8.578, 21.921], [8.502, 8.546, 19.665], [1.391, 4.966, 13.041], [0.563, 5.826, 15.481], [4.445, -0.175, 21.421], [9.665, 1.569, 23.391], [9.696, -0.184, 21.436], [9.83, 6.975, 19.294], [7.091, 1.559, 17.958], [1.229, 8.408, 16.346], [4.616, 2.65, 16.1], [1.747, 7.493, 13.536], [2.872, 10.258, 17.996], [9.546, 0.031, 15.442], [3.436, 6.604, 17.604], [0.576, 8.466, 11.107], [10.111, 7.399, 15.926], [7.293, 5.042, 17.688], [1.004, 0.463, 14.424], [3.856, 1.28, 12.423], [3.71, 0.728, 15.327], [8.507, 3.098, 17.724], [2.307, 2.125, 14.156], [2.337, 9.309, 14.714], [1.936, 3.066, 16.027], [4.624, 6.665, 16.017], [5.775, 8.522, 19.505], [8.393, 1.284, 14.16], [3.405, 3.469, 17.82]]}, "run_times": ["melt and quench of 2 cells with the learned potential PET-MAD, 64 runs (164 atoms): 2,831 to 5,038 s each on 4 vCPUs (AMD EPYC, Intel Xeon).", "r²SCAN relaxation, 128 runs (164 atoms): 103 to 878 s each on 16 vCPUs (AMD EPYC, Intel Xeon).", "HSE06 single point, 4 runs (164 atoms): 434 to 702 s each on 16 vCPUs (AMD EPYC, Intel Xeon)."]}